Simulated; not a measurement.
{"formula": "Mo6FeNi3N2", "space_group": "P2_1", "property": "electric field gradients and quadrupole couplings", "method": {"name": "r²SCAN", "program": "our DFT code", "known_error": "In our tests on 74 crystals, none a known magnet or with a U, 83 quadrupole couplings lay typically 10% from the measured ones, but small ones can be far off, and in four salts with nearly degenerate d orbitals Fe's Mössbauer splittings were mostly 1.6 to 3 times too large."}, "notes": ["The gradients are for atoms at rest. Vzz is the tensor's principal value of largest size. A coupling is the size of eQVzz/h, for the isotope's tabulated quadrupole moment Q (Stone, IAEA, INDC(NDS)-0833, 2021). A site's number counts its element's sites in the structure's order.", "The gradients are those of the magnetic state, whose order, uneven filling of the orbitals or slight distortion can give a site a gradient or an asymmetry that the structure's symmetry forbids. Where it makes a site's atoms differ, the largest is given. An NQR line leaves out the hyperfine field of that order, which would split it.", "The remaining notes are on the crystal's structure and ground state.", "r²SCAN can give a metal moments that are too large, or that the real one lacks, and can choose the wrong order."], "caution": "Some of these results are doubtful; see the notes after them.", "values": {"sites": {"Mo1": {"Vzz_1e21_V_per_m2": 8.24, "asymmetry": 0.62, "isotope": "95Mo", "quadrupole_coupling_size_MHz": 4.38, "highest_NQR_line_MHz": 1.23}, "Mo2": {"Vzz_1e21_V_per_m2": 8.78, "asymmetry": 0.63, "isotope": "95Mo", "quadrupole_coupling_size_MHz": 4.67, "highest_NQR_line_MHz": 1.31}, "Mo3": {"Vzz_1e21_V_per_m2": 8.81, "asymmetry": 0.63, "isotope": "95Mo", "quadrupole_coupling_size_MHz": 4.68, "highest_NQR_line_MHz": 1.32}, "Mo4": {"Vzz_1e21_V_per_m2": 8.77, "asymmetry": 0.43, "isotope": "95Mo", "quadrupole_coupling_size_MHz": 4.67, "highest_NQR_line_MHz": 1.35}, "Mo5": {"Vzz_1e21_V_per_m2": 8.25, "asymmetry": 0.6, "isotope": "95Mo", "quadrupole_coupling_size_MHz": 4.39, "highest_NQR_line_MHz": 1.24}, "Mo6": {"Vzz_1e21_V_per_m2": 9.54, "asymmetry": 0.53, "isotope": "95Mo", "quadrupole_coupling_size_MHz": 5.08, "highest_NQR_line_MHz": 1.45}, "Fe": {"Vzz_1e21_V_per_m2": -2.73, "asymmetry": 0.14}, "Ni1": {"Vzz_1e21_V_per_m2": -0.55, "asymmetry": 0.9, "isotope": "61Ni", "quadrupole_coupling_size_MHz": 2.16, "highest_NQR_line_MHz": 1.22}, "Ni2": {"Vzz_1e21_V_per_m2": 0.78, "asymmetry": 0.4, "isotope": "61Ni", "quadrupole_coupling_size_MHz": 3.04, "highest_NQR_line_MHz": 1.56}, "Ni3": {"Vzz_1e21_V_per_m2": -0.87, "asymmetry": 0.41, "isotope": "61Ni", "quadrupole_coupling_size_MHz": 3.41, "highest_NQR_line_MHz": 1.75}, "N1": {"Vzz_1e21_V_per_m2": 0.22, "asymmetry": 0.83, "Vzz_axis": "at 42° to its shortest bond (to Mo)", "isotope": "14N", "quadrupole_coupling_size_MHz": 0.108, "highest_NQR_line_MHz": 0.104}, "N2": {"Vzz_1e21_V_per_m2": -0.18, "asymmetry": 0.65, "Vzz_axis": "at 33° to its shortest bond (to Mo)", "isotope": "14N", "quadrupole_coupling_size_MHz": 0.09, "highest_NQR_line_MHz": 0.082}}}, "structure": {"cell": {"a": 6.634, "b": 6.629, "c": 6.651, "beta": 89.99}, "sites": [["Mo", "2a", 0.0408, 0, 0.4464], ["Mo", "2a", 0.1252, 0.6672, 0.1992], ["Mo", "2a", 0.1991, 0.4141, 0.8796], ["Mo", "2a", 0.2999, 0.3209, 0.3774], ["Mo", "2a", 0.3702, 0.0664, 0.707], ["Mo", "2a", 0.4498, 0.7447, 0.9545], ["Fe", "2a", 0.3234, 0.6906, 0.5707], ["Ni", "2a", 0.0647, 0.8034, 0.815], ["Ni", "2a", 0.1817, 0.0504, 0.0681], ["Ni", "2a", 0.4321, 0.9355, 0.3171], ["N", "2a", 0.1245, 0.2435, 0.6265], ["N", "2a", 0.3755, 0.4919, 0.1256]], "relaxed_in": "r²SCAN", "starting_structure": "a calculated one from the Materials Project"}, "ground_state": {"method": "r²SCAN", "program": "our DFT code", "energy_above_hull_meV_per_atom": 20, "magnetic_order": "ferromagnetic"}, "notes_on_the_results": {"notes": ["By Löwdin's projections, N1's p orbital along the axis of Vzz holds 1.37 electrons, and the two across it 1.38 each on average; N2's p orbital along the axis of Vzz holds 1.38 electrons, and the two across it 1.37 each on average. These counts move charge from anions to cations, so they compare only between sites with like neighbours, and to about 0.03 electron. In our tests an imbalance of under 0.2 electron followed the gradient poorly.", "The gradient at Ni1, Ni2 and Ni3 is less sure than the known error says. In our repeats of gradients over 0.3 × 10²¹ V/m² that passed our other checks, our DFT code's and VASP's sizes differed by over a quarter at 17 of 48 sites of Ni and 12 of 44 of Ir, against 4% of all others.", "At Mo1, Mo2, Mo3, Mo4, Mo5, Mo6, Fe, Ni1, Ni2 and Ni3, a coarser mesh of k-points may change the gradient by up to a quarter, or by 0.04 × 10²¹ V/m² where it is small.", "Where the asymmetry is near 1, Vzz's sign and axis say little."]}, "run_times": {"this_property": ["Our DFT code, r²SCAN single point with electric field gradients, 2 runs (24 atoms, spin-polarised): 4.1 min (320 k-points) and 6.8 min (640 k-points) on 16 vCPUs (AMD EPYC).", "Our DFT code, r²SCAN single point (24 atoms, 320 k-points, spin-polarised): 6.8 min on 16 vCPUs (AMD EPYC).", "Together these used 4.7 vCPU-hours."]}}